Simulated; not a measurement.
{"formula": "RbCdCl3", "space_group": "Pnma", "property": "band gap", "method": {"name": "HSE06, without phonons or spin–orbit coupling, but for the values that name the coupling", "program": "dft", "known_error": "In our tests on ten ionic halides to which it gave 4 to 6 eV, HSE06 was 1.1 to 2.6 eV narrower than the measured band gap."}, "notes": ["HSE06's band edges were sought on its k-mesh, at points where the ground state's bands lie at or near their edges, and where its own levels pointed to a narrower gap. So a place that symmetry doesn't fix is usually taken from those bands, and is only rough.", "Coordinates of k are in the reciprocal axes of the conventional cell."], "caution": "The crystal's structure or ground state is in some doubt; see the notes after the results.", "structure": {"cell": {"a": 8.882, "b": 4.017, "c": 14.893}, "sites": [["Rb", "4c", 0.0745, 0.25, 0.1736], ["Cd", "4c", 0.334, 0.25, 0.9434], ["Cl", "4c", 0.2125, 0.25, 0.7909], ["Cl", "4c", 0.331, 0.25, 0.5043], ["Cl", "4c", 0.4737, 0.25, 0.1012]], "relaxed_in": "r²SCAN+rVV10", "starting_structure": "a measured one from the Crystallography Open Database"}, "values": {"band_gap_eV": 5.12, "gap_type": "indirect", "valence_top_at": "near k = (0, 0.2, 0.44)", "conduction_bottom_at": "Γ", "least_direct_gap_eV": 5.24, "least_direct_gap_at": "Γ", "band_gap_with_spin_orbit_eV": 5.11}, "ground_state": {"method": "r²SCAN+rVV10", "program": "dft", "energy_above_hull_meV_per_atom": 0, "band_gap_eV": 4.33, "magnetic_order": "none"}, "notes_on_the_results": {"notes": ["The gap with spin–orbit coupling is HSE06's, less the 0.01 eV that the coupling takes from the gap in r²SCAN on this structure.", "The remaining notes are on the crystal's structure and ground state.", "Learned potentials relaxed some other structures of this formula and put them higher, and DFT didn't calculate them, so one may still be lower."]}, "run_times": {"this_property": ["HSE06 single point with band energies (20 atoms, 18 k-points, bands at 7 k-points): 51 s on 16 vCPUs (AMD EPYC).", "r²SCAN single point, 2 runs (20 atoms): 18 s (20 k-points) and 30 s (84 k-points) on 4 vCPUs (AMD EPYC).", "r²SCAN single point with band energies, 2 runs (20 atoms, 20 k-points): 10 s (bands at 22 k-points) and 18 s (bands at 61 k-points) on 16 vCPUs (AMD EPYC).", "r²SCAN+SOC single point with band energies (20 atoms, 20 k-points, with a search for the band edges over many further k-points): 23 s on 16 vCPUs (AMD EPYC).", "Together these used 30 vCPU-minutes.", "Of these, the runs added for a study of the band edges with spin–orbit coupling (methods run: r²SCAN, r²SCAN+SOC) used 17 vCPU-minutes.", "A calculation may also rest on runs that weren't added for it."]}}